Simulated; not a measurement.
{"title": "Diffusion of Rh through ordered TiAlN₂, by N vacancies", "series": ["Guests in ordered TiAlN₂, on the N site", "Rh in conducting nitrides, on a non-metal's site"], "method": "Plane-wave PAW DFT in our DFT code, in a neutral periodic cell of the ideal crystal, of fixed size, at 0 K, with no zero-point energy or spin–orbit coupling. The learned potential PET-OMat-S 1.0 proposed starting structures, and gives none of the values. r²SCAN relaxed them with quicker settings: a 2×2×2 k-mesh, a smearing of 0.2 eV, coarser grids, larger cores for a host's late metals, and plane waves that fade out around 390 eV. r²SCAN's energies are single points at those structures, on a 6×6×6 mesh (interpolated from a coarser one) with that cutoff at 510 eV and a search for lower electronic and magnetic states, and are extrapolated from a smearing of 0.1 eV to none. PBEsol, RPBE and optB86b-vdW gave single points on the coarse mesh, with spin only where r²SCAN has moments and with those structures stretched to each one's own lattice, and take r²SCAN's correction for the mesh.", "search": "The potential found 15 forms and tried 72 paths between them. r²SCAN then made 15 relaxations, screened the saddles that could matter by single points, and made 9 climbing-image elastic bands, from bent starts. No saddle's vibrations were calculated. The search allows one vacancy, within 5.1 Å of the guest, and at most one host atom on a wrong site, so it leaves out clusters of vacancies. This is diffusion through the perfect lattice, while in a real film grain boundaries are often much faster.", "definitions": "The migration barrier is the highest saddle of the lowest path found on which the guest can travel without end, over the defect's lowest form. The pair has to travel as a whole, so the vacancy must also get round the guest, or leave it and come back. A binding energy is positive where the two attract. The activation energies are the highest saddle over the lone guest on its site, with and without the cost of making the vacancy, and hold at low temperature while few guests are paired. But where a vacancy costs less than the binding energy, most guests on these sites are paired in equilibrium, so the one with equilibrium vacancies counts from the pair, and equals the migration barrier. Clusters aren't allowed for. A guest that prefers another sort of site has to pay that difference too. A removed host atom joins its own pure element (hexagonal close-packed Ti; face-centred cubic Al; N₂ gas), so energies for different sites aren't for one equilibrium. A relaxation volume is by how much the defect would swell the crystal at a fixed shape (which the bulk modulus also assumes), and directions are on the conventional cell's three axes.", "known_errors": "Against measurements, the main method's activation energies with equilibrium vacancies, taken at a pure element's chemical potential or midway between the two and not at these records' narrower limits, were 51% off on average (2.25 eV, and at worst 101% too high, for Mo in MoSi₂) for 10 cases in TiC, ZrC, NbC, NiAl, MoSi₂, TiSi₂, CoSi₂ and TiN, and 9 were too high. That misses our mark for the values. The other functionals erred alike. The cell's size and the search's limits explain a part. The rest, which wasn't tested, is probably that real samples are off stoichiometry, and diffuse by clusters of defects or along boundaries. So diffusion in a real film may be many decades faster. The barrier wasn't checked apart from the other terms. In tests, a final mesh 1.6 times as dense moved 9 barriers by 0.01 eV on average (0.4% of their size, and 0.03 eV at most), and 21 vacancies' formation energies by 0.03 eV on average (1.4% of their size, and 0.13 eV at most). Cells of twice the size moved 14 barriers by 0.09 eV on average (3.0% of their size, and 0.39 eV at most), and 12 vacancies' formation energies by 0.07 eV on average (2.3% of their size, and 0.29 eV at most). VASP in our DFT code's place moved 7 barriers by 0.01 eV on average (0.3% of their size, and 0.02 eV at most), and 4 vacancies' formation energies by 0.01 eV on average (0.3% of their size, and 0.02 eV at most). The search can miss a lower path or form. Of 53 routes that a test searched again, twice as hard and with other potentials, 4 ended with a saddle or a resting form over 0.1 eV lower, and 2 with one that much higher, by up to 23% of the barrier. Binding energies are less sure in proportion. The denser mesh moved 7 of them by 0.03 eV on average (9% of their size, and 0.06 eV at most), and the larger cells moved 10 by 0.04 eV (10%, and 0.14 eV at most).", "host": {"name": "ordered TiAlN₂", "structure": "rock salt with its two metals in the γ-LiFeO₂ order, as a model of the random alloy", "space_group": "I4_1/amd (141)", "r²SCAN lattice constants, Å": [4.155, 4.155, 8.316], "r²SCAN bulk modulus, GPa": 278, "supercell": "128 sites, at least 11.75 Å from their images", "formation energy, eV per atom": {"r²SCAN": -1.56, "PBEsol": -1.51, "RPBE": -1.14, "optB86b-vdW": -1.54}, "r²SCAN mean Bader charges, e": {"Ti": 1.85, "Al": 2.54, "N": -2.19}}, "values": {"migration barrier, eV": {"r²SCAN": 3.89, "PBEsol": 3.54, "RPBE": 3.32, "optB86b-vdW": 3.6}, "vacancy's formation energy, eV": {"against pure N": {"r²SCAN": 4.14, "PBEsol": 3.79, "RPBE": 3.1, "optB86b-vdW": 3.96}}, "activation energy with equilibrium vacancies, eV": {"against pure N": {"r²SCAN": 6.89, "PBEsol": 6.42, "RPBE": 5.48, "optB86b-vdW": 6.59}}, "binding energy of the lowest pair, eV": {"r²SCAN": 1.15, "PBEsol": 0.91, "RPBE": 0.95, "optB86b-vdW": 0.97}, "activation energy at a fixed concentration of vacancies, eV": {"r²SCAN": 2.74, "PBEsol": 2.64, "RPBE": 2.37, "optB86b-vdW": 2.63}, "r²SCAN binding energy of a pair 5.09 Å apart, partly with the quicker settings, eV": 0.0, "the path's highest hop that moves the guest": {"in which": "the guest moves 1.93 Å", "its top over the lowest pair, eV": {"r²SCAN": 1.06, "PBEsol": 0.85, "RPBE": 0.84, "optB86b-vdW": 0.96}}, "directions": "That barrier is for travel in all three dimensions.", "agreement": "r²SCAN, PBEsol, RPBE and optB86b-vdW put the migration barrier from 3.32 to 3.89 eV, a spread of 15% of r²SCAN's value."}, "rates": {"about": "Each is log₁₀ of a rate in s⁻¹, as ν exp(−E/kT) with that functional's energy. ν is 12 THz, the frequency in a sine-shaped well of the limiting hop's r²SCAN height, length and mass. That leaves out the entropy and the number of equivalent hops, which can add two or more decades, and an error of 0.1 eV is 0.75 decades at 400 °C.", "one pair's passages over the highest saddle": {"100 °C": {"r²SCAN": -39.5, "PBEsol": -34.8, "RPBE": -31.8, "optB86b-vdW": -35.6}, "400 °C": {"r²SCAN": -16.0, "PBEsol": -13.4, "RPBE": -11.8, "optB86b-vdW": -13.9}, "800 °C": {"r²SCAN": -5.2, "PBEsol": -3.6, "RPBE": -2.5, "optB86b-vdW": -3.8}}}, "the lowest form, in r²SCAN": {"form": "The guest is on a site of N, 0.44 Å from its centre. Empty site: N (2.4 Å from the guest).", "guest's nearest atoms' distances, Å": {"Al": [2.16, 2.22, 2.55], "Ti": [2.25, 2.25, 2.47], "N": [2.74, 2.75]}, "guest's Bader charge, e": -2.24, "guest's Bader volume, Å³": 20.7, "guest's moment, μB": 0.02, "relaxation volume, Å³": 15.1, "atoms around the guest (x y z from it, Å)": "Al -0.01 2.13 -0.36; Al -0.01 -0.64 2.12; Ti 2.19 -0.49 -0.18; Ti -2.19 -0.49 -0.18; Ti 0.00 -0.49 -2.42; Al 0.00 -2.54 -0.21; N 2.12 1.71 -0.34; N -2.12 1.71 -0.34; N 0.00 1.70 -2.25; N 2.14 -0.47 2.01; N -2.15 -0.47 2.01; Ti 1.91 1.60 1.79; Ti -1.91 1.60 1.79; N 0.00 -2.56 1.81; N 2.08 -0.43 -2.40; N -2.09 -0.43 -2.39; N 2.12 -2.52 -0.31; N -2.13 -2.52 -0.31; N 0.00 -2.52 -2.23; Al 2.07 1.64 -2.29"}, "the highest saddle, in r²SCAN": {"on a hop in which": "an atom of N moves 3.03 Å", "guest's nearest atoms' distances, Å": {"N": [2.07], "Ti": [2.21, 2.42, 2.54], "Al": [2.21, 2.24, 2.63]}, "guest's Bader charge, e": -1.86, "guest's Bader volume, Å³": 19.8, "guest's moment, μB": 0.0, "relaxation volume, Å³": 21.0, "atoms around the guest (x y z from it, Å)": "N -0.78 1.86 0.47; Ti -2.08 -0.68 -0.34; Al 0.34 -0.78 2.04; Al 0.56 2.05 -0.69; Ti 2.33 -0.62 -0.29; Ti 0.19 -0.60 -2.46; Al 0.21 -2.60 -0.30; N -2.01 -0.63 1.91; N 2.36 1.60 -0.46; N 0.20 1.57 -2.43; Ti -1.87 1.41 1.84; N 2.33 -0.61 1.91; Ti 2.20 1.48 1.71; N -1.89 -0.57 -2.49; N 0.20 -2.70 1.71; N -1.94 -2.65 -0.41; N 2.26 -0.56 -2.48; Al -1.92 1.50 -2.43"}, "path": {"about": "Energies here are r²SCAN's with the quicker settings, over form A, which is the lowest with the final ones. These hops can be repeated without end, and each round advances the guest by 2.08 Å along [0 0 1] on average.", "forms": {"A": {"energy, eV": 0.0, "form": "The guest is on a site of N, 0.44 Å from its centre. Empty site: N (2.4 Å from the guest)."}, "B": {"energy, eV": 0.51, "form": "The guest lies off the sites, 0.77 Å from the nearest. Empty sites: N (0.8 Å from the guest), N (2.4 Å from the guest)."}}, "hops": [{"from": "A", "to": "B", "in which": "an atom of N moves 3.03 Å", "top, eV": 3.9}, {"from": "B", "to": "B", "in which": "the guest moves 1.93 Å", "top, eV": 1.11}, {"from": "B", "to": "A", "in which": "an atom of N moves 3.03 Å", "top, eV": 3.9}, {"from": "A", "to": "A", "in which": "the guest moves 2.06 Å", "top, eV": 0.06}]}, "run_times": ["r²SCAN relaxation of the perfect supercell, in our DFT code (128 atoms): 61 s on 16 vCPUs (AMD EPYC).", "r²SCAN single points at the full cutoff, on the fine mesh with a search for lower electronic states, and on the coarse mesh, in our DFT code, 2 runs (127 to 128 atoms): 960 to 1,826 s each on 16 vCPUs (AMD EPYC).", "single points in PBEsol, RPBE, optB86b-vdW, in our DFT code, 2 runs (127 to 128 atoms): 66 to 77 s each on 8 vCPUs (AMD EPYC).", "relaxations of a reference crystal or molecule in each functional, in our DFT code, 10 runs (1 to 8 atoms): 6 to 107 s each on 8 vCPUs (AMD EPYC, Intel Xeon).", "a search for forms and paths with the learned potential PET-OMat-S 1.0, which only proposes structures (127 atoms): 699 s on 8 vCPUs (AMD EPYC).", "a stretch of the search for the lowest path, which is many r²SCAN relaxations and elastic bands, in our DFT code (127 atoms): 622 s on one H100.", "r²SCAN single points at the full cutoff, on the fine mesh with a search for lower electronic states, and on the coarse mesh, in our DFT code, 6 runs (127 to 128 atoms): 30 to 76 s each on one H100.", "single points in PBEsol, RPBE, optB86b-vdW, in our DFT code, 2 runs (127 to 128 atoms): 9 to 76 s each on one H100.", "a search for single sites' forms with the learned potential PET-OMat-S 1.0, which only proposes structures, 2 runs (127 to 128 atoms): 123 to 343 s each on 4 vCPUs (AMD EPYC, Intel Xeon).", "r²SCAN relaxations of one site, in our DFT code, 2 runs (127 to 128 atoms): 102 to 170 s each on 8 vCPUs (AMD EPYC, AMD EPYC 9755)."]}